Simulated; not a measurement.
{"formula": "ZrPdSi3", "space_group": "P2/m", "property": "plasma frequency and Fermi velocity", "method": {"name": "r²SCAN", "program": "The DFT code and BoltzTraP2 26.3.1", "known_error": "In our tests on 28 metals, its plasma frequencies missed the measured ones by 13% in the median and were mostly too high, most of all in the magnets Fe and FeSn, at 1.7 and 2.6 times the measured."}, "notes": ["BoltzTraP2 interpolated the bands from 2507 irreducible k-points. The sums over the Fermi surface are at 300 K, without spin–orbit coupling. The plasma frequency is Drude's, unscreened. All electrons are taken to have one mean free path λ, which isn't calculated. Correlations that make electrons heavier are left out."], "structure": {"cell": {"a": 4.103, "b": 3.806, "c": 10.743, "beta": 99.98}, "sites": [["Zr", "2m", 0.1883, 0, 0.3577], ["Pd", "2n", 0.3546, 0.5, 0.7717], ["Si", "2m", 0.4522, 0, 0.1042], ["Si", "2n", 0.073, 0.5, 0.1114], ["Si", "2n", 0.2749, 0.5, 0.5535]], "relaxed_in": "r²SCAN", "starting_structure": "a calculated one from the Alexandria database"}, "values": {"plasma_frequency_eV": 3.22, "rms_fermi_velocity_1e5_m_per_s": 5.42, "resistivity_times_mean_free_path_1e-16_ohm_m2": 27.2, "lowest_plasma_frequency_eV": 2.38, "highest_plasma_frequency_eV": 3.7, "resistivity_times_mean_free_path_along_best_axis_1e-16_ohm_m2": 21.3, "resistivity_times_mean_free_path_along_worst_axis_1e-16_ohm_m2": 44.9}, "ground_state": {"method": "r²SCAN", "program": "dft", "energy_above_hull_meV_per_atom": 98, "magnetic_order": "none"}, "notes_on_the_results": {"notes": ["The plasma frequency is 3.70 eV along b, 3.42 normal to the bc plane and 2.38 along c, with a root mean square of 3.22. On their own k-mesh, these sums have 0.22 states per eV and atom at the Fermi level.", "The resistivity times λ is 21.3 × 10⁻¹⁶ Ω m² along b, 24.4 at 2° from the normal to the bc plane and 44.9 at 2° from c, with a harmonic mean of 27.2."]}, "run_times": {"this_property": ["r²SCAN single point with band energies, 8 runs (10 atoms, 288 k-points): from 7 s (bands at 350 k-points) to 37 s (bands at 1,253 k-points) on 16 vCPUs, summing to 2.8 min.", "BoltzTraP2, band interpolation and Boltzmann transport, 4 runs (10 atoms, 4 bands): from 3 s (127 irreducible k-points) to 32 s (2,507 irreducible k-points) on 4 vCPUs (AMD EPYC), summing to 46 s.", "Together these used 47 vCPU-minutes."]}}